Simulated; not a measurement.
{"material": "TiN(001) on Ca-ended CaTiO₃(010) (orthorhombic perovskite structure)", "family": "metal films on oxides and halides", "design": {"metal": "TiN(001)", "substrate": "CaTiO3(010):Ca"}, "interface": "TiN(001) on Ca-ended CaTiO₃(010) (orthorhombic perovskite structure)", "metal_structure": "rock salt", "model": "A clean film on a clean face, at 0 K. It is strained to a common cell with at least six of its atoms to a layer, and never to a smaller one or a multiple of that, even where the two lattices match, so it usually meets the face at many different sites. The work of adhesion is the work to part them, or twice the metal's surface energy if that is less. The contact angle follows from it by the Young–Dupré equation.", "method": "r²SCAN+rVV10 with PAW at 450 eV, in the DFT code. The learned potential PET-MAD searched for the face's reconstruction and the film's placing, and DFT relaxed the lowest that it found, with the ceramic's lower half held and the film's outer layers rigid. There is no dipole correction. Each material's crystal and surface energy, and an insulator's band edges, were calculated once beforehand, and aren't among this design's timed runs.", "check_against_measurements": {"summary": "The work of adhesion was compared with published wetting, mostly read at second hand (Harding 1970, Ogino 1973, Li 1992, Gladkikh 2015, and others). Nearly all is of liquid drops, whose works were divided by 0.78, the median ratio of the liquids' measured tensions to the calculated surface energies. On 46 pairs, changes were 0.73 J/m² off, against 0.84 for predicting none, but changes of substrate alone were no better than predicting none, and Fe, Co and Ni on silica came out about 1 J/m² too low. So the least change is supported only for a change of metal. A single contact angle, fitted to all pairs, does better, at 0.60. Pairs that reacted in the laboratory were left out, though some are allowed here, such as Ti on MgO. The angle was not scored, and the height and the barrier are unchecked. Three pairs that were found later, on Y₂O₃ and BaTiO₃, were missed by 0.4 to 0.6 J/m², and leave those figures nearly as they are. Only 16 of the listed crystals were compared, so the rest are unchecked, as are films of Sb, Bi and compounds.", "properties": {"work of adhesion": {"bar": "missed, with an error in a change of 0.73 J/m² where at most 0.45 was allowed, and 73% of signs right where 80% were needed", "least_change_taken_as_resolved": "0.8 J/m²"}}, "failed": {"a work of adhesion's change between two substrates": "an error in a change of 0.68 J/m², against a bar of 0.45 and 0.60 for predicting no change"}}, "warnings": ["This face's ending names its highest atoms, or an ionic crystal's highest cation, which needn't make up its whole outer plane.", "A barrier below about 1 eV may be no barrier at all, since r²SCAN's Fermi level stops near its own conduction edge, which lies up to 0.8 eV below HSE06's.", "There is no Hubbard U, and no spin unless the metal is a magnet, so electrons that pass to the oxide's cations are poorly described.", "The film is perfectly ordered, and none of its elements is let gather at a face. Its contact angle is only formal."], "work_of_adhesion_J_per_m2": 1.06, "work_to_part_J_per_m2": 1.06, "work_to_part_before_sides_relax_J_per_m2": 2.07, "work_to_part_by_PET_MAD_J_per_m2": 0.61, "given_back_as_sides_relax_J_per_m2": {"film": 0.54, "ceramic": 0.46}, "contact_angle_degrees": 114, "metal_surface_energy_J_per_m2": 1.78, "ceramic_surface_energy_mean_of_both_faces_J_per_m2": 1.47, "first_layer_above_highest_ceramic_atom_angstrom": 2.14, "first_layer_to_nearest_ceramic_atom": {"N–Ca": {"least_angstrom": 2.45, "mean_angstrom": 2.87, "film_atoms": 13, "film_atoms_near_the_least": 7, "near_means_within_angstrom": 0.35}, "N–O": {"least_angstrom": 2.66, "mean_angstrom": 2.85, "film_atoms": 13, "film_atoms_near_the_least": 11, "near_means_within_angstrom": 0.35}, "N–Ti": {"least_angstrom": 4.03, "mean_angstrom": 4.47, "film_atoms": 13, "film_atoms_near_the_least": 3, "near_means_within_angstrom": 0.35}, "Ti–Ca": {"least_angstrom": 2.87, "mean_angstrom": 3.1, "film_atoms": 13, "film_atoms_near_the_least": 11, "near_means_within_angstrom": 0.35}, "Ti–O": {"least_angstrom": 2.01, "mean_angstrom": 2.63, "film_atoms": 13, "film_atoms_near_the_least": 8, "near_means_within_angstrom": 0.35}, "Ti–Ti": {"least_angstrom": 4.05, "mean_angstrom": 4.37, "film_atoms": 13, "film_atoms_near_the_least": 8, "near_means_within_angstrom": 0.35}}, "in_the_top_angstrom_of_a_cell_of_the_bare_face": "2 O and 2 Ca", "area_angstrom2": 116.3, "film_principal_strains": [0.009, -0.0066], "angle_as_laid_between_film_shortest_in_plane_bond_and_face_shortest_repeat_degrees": 11.5, "k_mesh": [3, 3, 1], "electron_barrier_with_HSE06_edges_eV": 0.3, "ceramic_HSE06_gap_on_its_mesh_eV": 3.94, "barrier_range_over_the_middle_atoms_eV": 0.76, "barrier_definition": "The bulk's HSE06 conduction edge, lined up on the electrostatic potential at the slab's middle atoms, less the slab's r²SCAN+rVV10 Fermi level. The range is the span of those atoms' line-ups. That span is between single sites of a thin, relaxed slab, and isn't the mean's error. In 173 test designs the innermost atoms alone moved the mean by at most about 0.25 eV.", "bulk_HSE06_and_r2SCAN_edges_seconds_on_16_CPUs": 83, "crystals": ["CaTiO₃ is indexed in Pnma, with a = 5.435 Å, b = 7.608 Å, c = 5.350 Å, as DFT relaxed it. It started from the Crystallography Open Database's entry 1567488, which PET-MAD relaxed first."], "structure_relaxed_by_PET_MAD": {"cell_angstrom": [[10.701, 0.0, 0.0], [0.0, 10.869, 0.0], [0.0, 0.0, 33.314]], "elements": ["Ca", "Ca", "Ca", "Ca", "Ca", "Ca", "Ca", "Ca", "O", "O", "O", "O", "O", "O", "O", "O", "O", "O", "O", "O", "O", "O", "O", "O", "Ti", "Ti", "Ti", "Ti", "Ti", "Ti", "Ti", "Ti", "O", "O", "O", "O", "O", "O", "O", "O", "Ca", "Ca", "Ca", "Ca", "Ca", "Ca", "Ca", "Ca", "O", "O", "O", "O", "O", "O", "O", "O", "O", "O", "O", "O", "O", "O", "O", "O", "Ti", "Ti", "Ti", "Ti", "Ti", "Ti", "Ti", "Ti", "O", "O", "O", "O", "O", "O", "O", "O", "Ca", "Ca", "Ca", "Ca", "Ca", "Ca", "Ca", "Ca", "O", "O", "O", "O", "O", "O", "O", "O", "O", "O", "O", "O", "O", "O", "O", "O", "Ti", "Ti", "Ti", "Ti", "Ti", "Ti", "Ti", "Ti", "O", "O", "O", "O", "O", "O", "O", "O", "Ca", "Ca", "Ca", "Ca", "Ca", "Ca", "Ca", "Ca", "O", "O", "O", "O", "O", "O", "O", "O", "O", "O", "O", "O", "O", "O", "O", "O", "Ti", "Ti", "Ti", "Ti", "Ti", "Ti", "Ti", "Ti", "O", "O", "O", "O", "O", "O", "O", "O", "Ti", "Ti", "Ti", "Ti", "Ti", "Ti", "Ti", "Ti", "Ti", "Ti", "Ti", "Ti", "Ti", "N", "N", "N", "N", "N", "N", "N", "N", "N", "N", "N", "N", "N", "Ti", "Ti", "Ti", "Ti", "Ti", "Ti", "Ti", "Ti", "Ti", "Ti", "Ti", "Ti", "Ti", "N", "N", "N", "N", "N", "N", "N", "N", "N", "N", "N", "N", "N", "Ti", "Ti", "Ti", "Ti", "Ti", "Ti", "Ti", "Ti", "Ti", "Ti", "Ti", "Ti", "Ti", "N", "N", "N", "N", "N", "N", "N", "N", "N", "N", "N", "N", "N", "Ti", "Ti", "Ti", "Ti", "Ti", "Ti", "Ti", "Ti", "Ti", "Ti", "Ti", "Ti", "Ti", "N", "N", "N", "N", "N", "N", "N", "N", "N", "N", "N", "N", "N"], "positions_angstrom": [[2.855, 10.424, 18.956], [3.052, 5.41, 18.912], [7.684, 10.46, 18.946], [7.997, 5.542, 18.872], [10.254, 8.253, 18.93], [10.428, 2.546, 18.96], [5.448, 7.93, 18.819], [5.668, 2.843, 18.99], [3.177, 7.791, 19.22], [3.417, 3.032, 19.196], [7.894, 8.122, 19.188], [8.195, 3.2, 19.125], [5.512, 5.476, 19.165], [5.152, -0.602, 19.299], [10.259, 5.948, 19.194], [9.935, -0.04, 19.175], [1.61, 6.516, 17.404], [1.483, 1.194, 17.866], [6.922, 6.575, 17.205], [6.815, 1.199, 17.636], [1.186, 9.305, 17.705], [1.136, 3.914, 17.762], [6.484, 9.308, 17.232], [6.457, 3.85, 17.199], [2.654, 8.065, 17.237], [2.707, 2.74, 17.518], [7.964, 8.152, 17.012], [8.034, 2.801, 17.213], [-0.031, 10.881, 17.395], [0.026, 5.506, 17.384], [5.346, 10.883, 17.155], [5.411, 5.428, 17.043], [3.795, 9.678, 16.981], [3.812, 4.316, 16.936], [9.165, 9.654, 16.975], [9.196, 4.319, 16.96], [4.254, 6.966, 16.92], [4.156, 1.481, 17.129], [9.57, 7.05, 16.916], [9.572, 1.612, 17.031], [2.667, 5.608, 15.277], [2.684, 0.214, 15.306], [8.109, 5.633, 15.242], [8.098, 0.213, 15.279], [5.279, 8.384, 15.231], [5.304, 2.876, 15.284], [10.675, 8.386, 15.262], [10.694, 2.936, 15.324], [2.293, 8.062, 15.349], [2.305, 2.594, 15.384], [7.636, 8.066, 15.207], [7.678, 2.558, 15.298], [0.376, 10.783, 15.423], [0.367, 5.313, 15.323], [5.701, 10.902, 15.33], [5.743, 5.335, 15.212], [4.223, 7.006, 13.681], [4.23, 1.572, 13.678], [9.581, 7.006, 13.688], [9.606, 1.57, 13.705], [3.809, 9.723, 13.725], [3.793, 4.284, 13.69], [9.161, 9.729, 13.699], [9.141, 4.278, 13.68], [-0.009, 0.008, 13.407], [0.006, 5.419, 13.423], [5.336, 0.008, 13.342], [5.325, 5.41, 13.34], [2.677, 8.138, 13.376], [2.661, 2.705, 13.448], [8.036, 8.124, 13.318], [8.034, 2.711, 13.378], [1.122, 9.285, 13.144], [1.116, 3.842, 13.133], [6.461, 9.305, 13.114], [6.47, 3.84, 13.1], [1.564, 6.572, 13.124], [1.569, 1.115, 13.145], [6.908, 6.581, 13.064], [6.916, 1.125, 13.103], [2.629, 10.641, 11.477], [2.629, 5.206, 11.477], [7.98, 10.641, 11.477], [7.98, 5.206, 11.477], [0.046, 7.923, 11.477], [0.046, 2.489, 11.477], [5.396, 7.923, 11.477], [5.396, 2.489, 11.477], [3.089, 8.255, 11.477], [3.089, 2.82, 11.477], [8.439, 8.255, 11.477], [8.439, 2.82, 11.477], [4.937, 5.537, 11.477], [4.937, 0.103, 11.477], [10.287, 5.537, 11.477], [10.287, 0.103, 11.477], [1.546, 6.61, 9.913], [1.546, 1.175, 9.913], [6.896, 6.61, 9.913], [6.896, 1.175, 9.913], [1.13, 9.327, 9.913], [1.13, 3.892, 9.913], [6.481, 9.327, 9.913], [6.481, 3.892, 9.913], [2.69, 8.082, 9.607], [2.69, 2.648, 9.607], [8.041, 8.082, 9.607], [8.041, 2.648, 9.607], [10.687, 10.8, 9.607], [10.687, 5.365, 9.607], [5.336, 10.8, 9.607], [5.336, 5.365, 9.607], [3.802, 9.744, 9.255], [3.802, 4.309, 9.255], [9.152, 9.744, 9.255], [9.152, 4.309, 9.255], [4.225, 7.027, 9.255], [4.225, 1.592, 9.255], [9.575, 7.027, 9.255], [9.575, 1.592, 9.255], [2.77, 5.608, 7.539], [2.77, 0.173, 7.539], [8.121, 5.608, 7.539], [8.121, 0.173, 7.539], [5.256, 8.325, 7.539], [5.256, 2.89, 7.539], [10.607, 8.325, 7.539], [10.607, 2.89, 7.539], [2.238, 8.073, 7.677], [2.238, 2.638, 7.677], [7.588, 8.073, 7.677], [7.588, 2.638, 7.677], [0.438, 10.79, 7.677], [0.438, 5.356, 7.677], [5.788, 10.79, 7.677], [5.788, 5.356, 7.677], [4.143, 6.86, 6.039], [4.143, 1.426, 6.039], [9.493, 6.86, 6.039], [9.493, 1.426, 6.039], [3.884, 9.578, 6.039], [3.884, 4.143, 6.039], [9.235, 9.578, 6.039], [9.235, 4.143, 6.039], [0.102, 0.08, 5.876], [0.102, 5.515, 5.876], [5.452, 0.08, 5.876], [5.452, 5.515, 5.876], [2.575, 8.232, 5.876], [2.575, 2.798, 5.876], [7.925, 8.232, 5.876], [7.925, 2.798, 5.876], [1.167, 9.316, 5.5], [1.167, 3.882, 5.5], [6.518, 9.316, 5.5], [6.518, 3.882, 5.5], [1.509, 6.599, 5.5], [1.509, 1.164, 5.5], [6.86, 6.599, 5.5], [6.86, 1.164, 5.5], [10.877, 2.26, 21.79], [4.12, 3.116, 21.552], [1.745, 4.762, 21.696], [8.353, 3.816, 21.475], [5.794, 5.584, 21.278], [3.372, 7.449, 21.328], [1.001, 8.997, 21.687], [10.076, 6.314, 21.404], [7.643, 8.109, 21.29], [5.125, 9.961, 21.276], [2.608, 0.668, 21.751], [9.35, 10.679, 21.498], [6.756, 1.444, 21.677], [8.84, 1.818, 21.48], [2.139, 2.696, 21.555], [10.439, 4.264, 21.439], [6.255, 3.481, 21.374], [3.743, 5.224, 21.381], [1.373, 6.879, 21.428], [9.707, 8.533, 21.372], [7.958, 5.96, 21.301], [5.5, 7.76, 21.282], [3.016, 9.509, 21.406], [0.635, 0.221, 21.524], [7.223, 10.269, 21.357], [4.657, 1.102, 21.457], [0.545, 0.158, 23.66], [4.699, 1.033, 23.613], [2.227, 2.73, 23.676], [8.776, 1.842, 23.624], [6.291, 3.579, 23.543], [3.865, 5.265, 23.552], [1.383, 6.887, 23.579], [10.372, 4.398, 23.61], [7.938, 6.038, 23.472], [5.513, 7.725, 23.466], [3.092, 9.375, 23.592], [9.591, 8.508, 23.541], [7.166, 10.174, 23.536], [10.847, 2.28, 23.685], [4.258, 3.142, 23.583], [1.778, 4.802, 23.63], [8.351, 3.94, 23.545], [5.897, 5.642, 23.47], [3.45, 7.322, 23.504], [0.984, 8.962, 23.623], [10.012, 6.447, 23.523], [7.56, 8.112, 23.473], [5.116, 9.816, 23.502], [2.628, 0.613, 23.662], [9.213, 10.616, 23.562], [6.737, 1.439, 23.617], [10.85, 2.283, 25.702], [4.265, 3.119, 25.702], [1.796, 4.792, 25.702], [8.381, 3.955, 25.702], [5.911, 5.628, 25.702], [3.442, 7.3, 25.702], [0.972, 8.972, 25.702], [10.027, 6.464, 25.702], [7.558, 8.136, 25.702], [5.088, 9.808, 25.702], [2.619, 0.611, 25.702], [9.204, 10.644, 25.702], [6.735, 1.447, 25.702], [8.792, 1.865, 25.702], [2.207, 2.701, 25.702], [10.439, 4.373, 25.702], [6.323, 3.537, 25.702], [3.854, 5.21, 25.702], [1.384, 6.882, 25.702], [9.616, 8.554, 25.702], [7.969, 6.046, 25.702], [5.5, 7.718, 25.702], [3.03, 9.39, 25.702], [0.561, 0.193, 25.702], [7.146, 10.226, 25.702], [4.677, 1.029, 25.702], [0.561, 0.193, 27.814], [4.677, 1.029, 27.814], [2.207, 2.701, 27.814], [8.792, 1.865, 27.814], [6.323, 3.537, 27.814], [3.854, 5.21, 27.814], [1.384, 6.882, 27.814], [10.439, 4.374, 27.814], [7.969, 6.046, 27.814], [5.5, 7.718, 27.814], [3.03, 9.39, 27.814], [9.616, 8.554, 27.814], [7.146, 10.226, 27.814], [10.85, 2.283, 27.814], [4.265, 3.119, 27.814], [1.796, 4.792, 27.814], [8.381, 3.955, 27.814], [5.911, 5.628, 27.814], [3.442, 7.3, 27.814], [0.972, 8.972, 27.814], [10.027, 6.464, 27.814], [7.558, 8.136, 27.814], [5.088, 9.808, 27.814], [2.619, 0.611, 27.814], [9.204, 10.644, 27.814], [6.735, 1.447, 27.814]]}, "structure_relaxed_by_DFT": {"cell_angstrom": [[10.701, 0.0, 0.0], [0.0, 10.869, 0.0], [0.0, 0.0, 33.314]], "elements": ["Ca", "Ca", "Ca", "Ca", "Ca", "Ca", "Ca", "Ca", "O", "O", "O", "O", "O", "O", "O", "O", "O", "O", "O", "O", "O", "O", "O", "O", "Ti", "Ti", "Ti", "Ti", "Ti", "Ti", "Ti", "Ti", "O", "O", "O", "O", "O", "O", "O", "O", "Ca", "Ca", "Ca", "Ca", "Ca", "Ca", "Ca", "Ca", "O", "O", "O", "O", "O", "O", "O", "O", "O", "O", "O", "O", "O", "O", "O", "O", "Ti", "Ti", "Ti", "Ti", "Ti", "Ti", "Ti", "Ti", "O", "O", "O", "O", "O", "O", "O", "O", "Ca", "Ca", "Ca", "Ca", "Ca", "Ca", "Ca", "Ca", "O", "O", "O", "O", "O", "O", "O", "O", "O", "O", "O", "O", "O", "O", "O", "O", "Ti", "Ti", "Ti", "Ti", "Ti", "Ti", "Ti", "Ti", "O", "O", "O", "O", "O", "O", "O", "O", "Ca", "Ca", "Ca", "Ca", "Ca", "Ca", "Ca", "Ca", "O", "O", "O", "O", "O", "O", "O", "O", "O", "O", "O", "O", "O", "O", "O", "O", "Ti", "Ti", "Ti", "Ti", "Ti", "Ti", "Ti", "Ti", "O", "O", "O", "O", "O", "O", "O", "O", "Ti", "Ti", "Ti", "Ti", "Ti", "Ti", "Ti", "Ti", "Ti", "Ti", "Ti", "Ti", "Ti", "N", "N", "N", "N", "N", "N", "N", "N", "N", "N", "N", "N", "N", "Ti", "Ti", "Ti", "Ti", "Ti", "Ti", "Ti", "Ti", "Ti", "Ti", "Ti", "Ti", "Ti", "N", "N", "N", "N", "N", "N", "N", "N", "N", "N", "N", "N", "N", "Ti", "Ti", "Ti", "Ti", "Ti", "Ti", "Ti", "Ti", "Ti", "Ti", "Ti", "Ti", "Ti", "N", "N", "N", "N", "N", "N", "N", "N", "N", "N", "N", "N", "N", "Ti", "Ti", "Ti", "Ti", "Ti", "Ti", "Ti", "Ti", "Ti", "Ti", "Ti", "Ti", "Ti", "N", "N", "N", "N", "N", "N", "N", "N", "N", "N", "N", "N", "N"], "positions_angstrom": [[2.867, 10.486, 18.897], [3.039, 5.418, 18.853], [7.682, 10.447, 18.9], [8.001, 5.574, 18.81], [10.251, 8.258, 18.872], [10.428, 2.713, 18.886], [5.465, 7.928, 18.77], [5.676, 2.894, 18.936], [3.209, 7.769, 19.214], [3.454, 3.055, 19.227], [7.894, 8.12, 19.128], [8.204, 3.291, 19.206], [5.492, 5.484, 19.104], [5.157, -0.595, 19.236], [10.237, 5.975, 19.205], [9.903, -0.09, 19.212], [1.592, 6.572, 17.406], [1.467, 1.243, 17.906], [6.904, 6.605, 17.16], [6.828, 1.238, 17.657], [1.206, 9.342, 17.724], [1.202, 3.989, 17.786], [6.491, 9.333, 17.184], [6.504, 3.892, 17.171], [2.656, 8.099, 17.207], [2.721, 2.754, 17.516], [7.968, 8.165, 16.998], [8.025, 2.788, 17.178], [-0.031, 10.913, 17.419], [0.046, 5.525, 17.309], [5.343, 10.89, 17.168], [5.406, 5.441, 17.039], [3.798, 9.697, 16.938], [3.833, 4.305, 16.91], [9.184, 9.66, 16.959], [9.241, 4.286, 16.98], [4.237, 6.974, 16.882], [4.154, 1.496, 17.14], [9.559, 7.039, 16.884], [9.568, 1.603, 17.036], [2.688, 5.633, 15.264], [2.697, 0.232, 15.284], [8.105, 5.641, 15.237], [8.101, 0.206, 15.273], [5.284, 8.403, 15.221], [5.295, 2.892, 15.277], [10.66, 8.416, 15.25], [10.685, 2.93, 15.292], [2.274, 8.085, 15.331], [2.298, 2.603, 15.395], [7.63, 8.076, 15.187], [7.685, 2.559, 15.306], [0.385, 10.812, 15.42], [0.385, 5.317, 15.34], [5.707, 10.934, 15.317], [5.752, 5.333, 15.195], [4.224, 7.016, 13.681], [4.227, 1.589, 13.674], [9.589, 7.011, 13.69], [9.604, 1.578, 13.695], [3.805, 9.735, 13.716], [3.782, 4.293, 13.688], [9.159, 9.734, 13.696], [9.141, 4.286, 13.688], [0.007, 0.018, 13.424], [0.007, 5.431, 13.417], [5.344, 0.018, 13.361], [5.344, 5.424, 13.35], [2.677, 8.15, 13.387], [2.668, 2.725, 13.459], [8.034, 8.142, 13.328], [8.032, 2.712, 13.373], [1.115, 9.289, 13.127], [1.105, 3.84, 13.13], [6.462, 9.31, 13.097], [6.47, 3.84, 13.084], [1.564, 6.566, 13.113], [1.571, 1.121, 13.136], [6.91, 6.58, 13.044], [6.92, 1.135, 13.086], [2.629, 10.641, 11.477], [2.629, 5.206, 11.477], [7.98, 10.641, 11.477], [7.98, 5.206, 11.477], [0.046, 7.923, 11.477], [0.046, 2.489, 11.477], [5.396, 7.923, 11.477], [5.396, 2.489, 11.477], [3.089, 8.255, 11.477], [3.089, 2.82, 11.477], [8.439, 8.255, 11.477], [8.439, 2.82, 11.477], [4.937, 5.537, 11.477], [4.937, 0.103, 11.477], [10.287, 5.537, 11.477], [10.287, 0.103, 11.477], [1.546, 6.61, 9.913], [1.546, 1.175, 9.913], [6.896, 6.61, 9.913], [6.896, 1.175, 9.913], [1.13, 9.327, 9.913], [1.13, 3.892, 9.913], [6.481, 9.327, 9.913], [6.481, 3.892, 9.913], [2.69, 8.082, 9.607], [2.69, 2.648, 9.607], [8.041, 8.082, 9.607], [8.041, 2.648, 9.607], [10.687, 10.8, 9.607], [10.687, 5.365, 9.607], [5.336, 10.8, 9.607], [5.336, 5.365, 9.607], [3.802, 9.744, 9.255], [3.802, 4.309, 9.255], [9.152, 9.744, 9.255], [9.152, 4.309, 9.255], [4.225, 7.027, 9.255], [4.225, 1.592, 9.255], [9.575, 7.027, 9.255], [9.575, 1.592, 9.255], [2.77, 5.608, 7.539], [2.77, 0.173, 7.539], [8.121, 5.608, 7.539], [8.121, 0.173, 7.539], [5.256, 8.325, 7.539], [5.256, 2.89, 7.539], [10.607, 8.325, 7.539], [10.607, 2.89, 7.539], [2.238, 8.073, 7.677], [2.238, 2.638, 7.677], [7.588, 8.073, 7.677], [7.588, 2.638, 7.677], [0.438, 10.79, 7.677], [0.438, 5.356, 7.677], [5.788, 10.79, 7.677], [5.788, 5.356, 7.677], [4.143, 6.86, 6.039], [4.143, 1.426, 6.039], [9.493, 6.86, 6.039], [9.493, 1.426, 6.039], [3.884, 9.578, 6.039], [3.884, 4.143, 6.039], [9.235, 9.578, 6.039], [9.235, 4.143, 6.039], [0.102, 0.08, 5.876], [0.102, 5.515, 5.876], [5.452, 0.08, 5.876], [5.452, 5.515, 5.876], [2.575, 8.232, 5.876], [2.575, 2.798, 5.876], [7.925, 8.232, 5.876], [7.925, 2.798, 5.876], [1.167, 9.316, 5.5], [1.167, 3.882, 5.5], [6.518, 9.316, 5.5], [6.518, 3.882, 5.5], [1.509, 6.599, 5.5], [1.509, 1.164, 5.5], [6.86, 6.599, 5.5], [6.86, 1.164, 5.5], [10.866, 2.233, 21.684], [4.084, 3.076, 21.42], [1.744, 4.743, 21.591], [8.34, 3.765, 21.28], [5.761, 5.542, 21.21], [3.36, 7.466, 21.205], [0.989, 8.964, 21.585], [10.088, 6.25, 21.241], [7.671, 8.122, 21.222], [5.103, 9.946, 21.216], [2.598, 0.642, 21.658], [9.367, 10.682, 21.363], [6.74, 1.416, 21.565], [8.826, 1.782, 21.432], [2.121, 2.664, 21.498], [10.427, 4.228, 21.355], [6.234, 3.474, 21.306], [3.74, 5.204, 21.323], [1.372, 6.859, 21.377], [9.699, 8.515, 21.31], [7.956, 5.95, 21.246], [5.483, 7.743, 21.242], [3.018, 9.49, 21.35], [0.635, 0.192, 21.475], [7.212, 10.23, 21.296], [4.644, 1.076, 21.409], [0.528, 0.122, 23.578], [4.708, 1.008, 23.533], [2.226, 2.721, 23.588], [8.75, 1.831, 23.541], [6.284, 3.566, 23.437], [3.862, 5.265, 23.461], [1.375, 6.863, 23.497], [10.352, 4.382, 23.519], [7.924, 6.017, 23.35], [5.518, 7.699, 23.352], [3.095, 9.344, 23.514], [9.582, 8.465, 23.446], [7.165, 10.146, 23.429], [10.832, 2.257, 23.584], [4.25, 3.125, 23.493], [1.772, 4.784, 23.534], [8.337, 3.924, 23.444], [5.892, 5.627, 23.398], [3.446, 7.302, 23.433], [0.975, 8.936, 23.529], [10.0, 6.421, 23.435], [7.553, 8.086, 23.401], [5.114, 9.792, 23.435], [2.623, 0.594, 23.572], [9.202, 10.593, 23.478], [6.728, 1.421, 23.518], [10.841, 2.262, 25.618], [4.256, 3.098, 25.618], [1.786, 4.77, 25.618], [8.372, 3.934, 25.618], [5.902, 5.606, 25.618], [3.433, 7.278, 25.618], [0.963, 8.951, 25.618], [10.018, 6.442, 25.618], [7.549, 8.115, 25.618], [5.079, 9.787, 25.618], [2.61, 0.59, 25.618], [9.195, 10.623, 25.618], [6.726, 1.426, 25.618], [8.783, 1.844, 25.618], [2.198, 2.68, 25.618], [10.43, 4.352, 25.618], [6.314, 3.516, 25.618], [3.844, 5.188, 25.618], [1.375, 6.86, 25.618], [9.606, 8.533, 25.618], [7.96, 6.024, 25.618], [5.491, 7.697, 25.618], [3.021, 9.369, 25.618], [0.552, 0.172, 25.618], [7.137, 10.205, 25.618], [4.668, 1.008, 25.618], [0.552, 0.172, 27.73], [4.668, 1.008, 27.73], [2.198, 2.68, 27.73], [8.783, 1.844, 27.73], [6.314, 3.516, 27.73], [3.844, 5.188, 27.73], [1.375, 6.86, 27.73], [10.43, 4.352, 27.73], [7.96, 6.024, 27.73], [5.491, 7.697, 27.73], [3.021, 9.369, 27.73], [9.606, 8.533, 27.73], [7.137, 10.205, 27.73], [10.841, 2.262, 27.73], [4.256, 3.098, 27.73], [1.786, 4.77, 27.73], [8.372, 3.934, 27.73], [5.902, 5.606, 27.73], [3.433, 7.278, 27.73], [0.963, 8.951, 27.73], [10.018, 6.442, 27.73], [7.549, 8.115, 27.73], [5.079, 9.787, 27.73], [2.61, 0.59, 27.73], [9.195, 10.623, 27.73], [6.726, 1.426, 27.73]]}, "run_times": ["search of a film's placings with PET-MAD (264 atoms): 273 s on 16 vCPUs (Intel Xeon).", "r²SCAN+rVV10 relaxation of a slab (264 atoms): 620 s on 60 vCPUs (Intel Xeon).", "r²SCAN+rVV10 relaxation of a slab, 4 runs (104 to 160 atoms): 85 to 3,144 s each on 16 vCPUs (AMD EPYC).", "r²SCAN+rVV10 levels of a slab (264 atoms): 172 s on 60 vCPUs (Intel Xeon)."]}